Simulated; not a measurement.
{"formula": "Cu2ZnSiS4", "space_group": "I-42m", "property": "point defect", "of": {"defect": "Si on Zn's site"}, "method": {"name": "r²SCAN supercell at one k-point, searched from several starting structures in PBEsol, corrected for its size, and set against HSE06's band edges", "program": "VASP 6.6.1, with our DFT code for the band edges and the permittivity, and pydefect 0.10.1 for the correction"}, "notes": ["Charges from +2 to −2 were calculated, in a supercell of 48 atoms whose images lie 9.8 Å apart. There, at one mean-value k-point, away from Γ, VASP relaxed 19 defect structures with PBEsol, and then, with r²SCAN, the best at each charge that the defect held. A relaxation stops, often at its first step in the second functional, once it is predicted to gain under 4 meV more in the first or 8 meV in the second, and that gain is counted. One that runs out of steps may have up to 50 meV left. The size correction (after Kumagai and Oba) uses a static permittivity of 8.4 to 9.4 by axis.", "The remaining notes are on the crystal's structure and ground state.", "r²SCAN puts Cu's and Ag's filled d levels too high, so such a compound's gap is typically 0.6 to 1.1 eV too narrow, and can close."], "caution": "Some of these results are doubtful; see the notes after them.", "values": {"host_band_gap_eV": 2.54, "stable_charges": [2, 1, 0, -1], "transition_levels": [{"charges": "+2/+1", "above_valence_band_eV": 0.87, "below_conduction_band_eV": 1.68}, {"charges": "+1/0", "above_valence_band_eV": 1.14, "below_conduction_band_eV": 1.4}, {"charges": "0/-1", "above_valence_band_eV": 2.18, "below_conduction_band_eV": 0.37}], "formation_energy_with_fermi_level_at_valence_band_top_eV": {"+2": 0.23, "+1": 1.1, "0": 2.24, "-1": 4.42, "-2": 7.08}, "formation_energy_with_fermi_level_in_mid_gap_eV": 2.24, "growth_for_these_energies": {"favours_the_defect": "most", "chemical_potentials_from_elements_at_0_K_eV": {"Si": -0.28, "Zn": -1.06}, "in_equilibrium_with": ["solid Cu₄Si from our own calculations", "solid SiS₂ from the Materials Project", "solid Cu₅Si₂S₇ (structure by analogy)"]}, "opposite_growth": {"chemical_potentials_from_elements_at_0_K_eV": {"Si": -1.19, "Zn": -1.42}, "in_equilibrium_with": ["solid ZnS from the Materials Project", "solid Cu₃SiS₄ from Alexandria"], "adds_to_formation_energy_eV": 0.55}, "unpaired_electrons": {"+2": 0, "+1": 1, "0": 0, "-1": 1}, "capture_of_a_carrier": {"charge_before": 1, "captures": "electron", "zero_phonon_line_eV": 1.4, "relaxation_energy_eV": 0.59, "mean_phonon_energy_meV": 35, "huang_rhys_factor": 16.8, "classical_barrier_to_nonradiative_capture_eV": 0.28, "emission_peak_if_radiative_eV": 0.81, "emission_width_at_300_K_eV": 0.44}}, "structure": {"cell": {"a": 5.225, "c": 10.486}, "sites": [["Cu", "4d", 0, 0.5, 0.25], ["Zn", "2a", 0, 0, 0], ["Si", "2b", 0, 0, 0.5], ["S", "8i", 0.2333, 0.2333, 0.3772]], "relaxed_in": "r²SCAN", "starting_structure": "a calculated one from the Alexandria database"}, "ground_state": {"method": "r²SCAN", "program": "our DFT code", "energy_above_hull_meV_per_atom": 0, "magnetic_order": "none"}, "notes_on_the_results": {"notes": ["Aligned by the mean electrostatic potential, HSE06's valence-band top lies 0.73 eV below r²SCAN's, and its conduction-band bottom 0.15 eV above r²SCAN's, whose gap is 1.67 eV with the supercell's settings. Unless it is said below, a deep level stays put while those edges move, so its depth changes by that edge's shift.", "At a charge of +2, it has 4 S at 2.21 Å, where Zn had 4 S at 2.35 Å. At a charge of +1, with one unpaired electron and 62% of the atoms' spin on one Si and two S, it has 4 S at 2.30 Å, where Zn had 4 S at 2.35 Å. At a charge of 0, it has 4 S at 2.39 to 2.53 Å, where Zn had 4 S at 2.35 Å, and lies 0.6 Å off the site. At a charge of −1, with one unpaired electron and 36% of the atoms' spin on one Si, it has 1 Cu at 2.29 Å and 2 S at 2.31 to 2.36 Å, where Zn had 4 S at 2.35 Å (of which 2 S are now 2.87 to 3.01 Å away), and lies 0.6 Å off the site, and one Cu atom has moved 1.1 Å towards the defect's site.", "At a charge of −2 it or the atoms near it can rearrange, but the best such structure that was found misses being stable by 0.11 eV where it comes nearest: it has 3 S at 2.18 to 2.31 Å and 1 Cu at 2.24 Å, where Zn had 4 S at 2.35 Å (of which 1 S is now 3.05 Å away), and lies 0.7 Å off the site, and one Cu atom has moved 1.2 Å towards the defect's site.", "At a charge of +1 the defect can capture an electron from the conduction-band bottom, which frees 1.40 eV. The atoms then move, by 2.9 amu^½ Å in mass-weighted distance, and give 0.59 eV to phonons, so the emission peaks at 0.81 eV. Of that relaxation, 0.07 eV is the correction for the cell's size, mostly for the ions' polarisation beyond it. The motion and its forces are only those within the cell. By the forces that set off that motion, the phonons' mean energy is 35 meV, and so the Huang–Rhys factor is 17. That makes the band 0.34 eV wide at half its height in the cold, and 0.44 eV at 300 K. The two states' parabolas cross 0.28 eV up, which is the classical barrier to capture without light. Any error in HSE06's gap passes into these energies. Stiff modes rule the phonons' mean energy, so the Huang–Rhys factor is a lower bound. In our tests in GaN, this method's emission peaks were 0.15 to 0.9 eV too low.", "Only the nearest neighbours are listed, so longer bonds may be left out. HSE06 often makes so wide a gap too narrow, by a few tenths of an eV or, in the widest, by over 2 eV, so levels may lie further from one edge or both than is given, and one just inside the true gap may be missed. The edges' error also passes into the formation energies of charged states, and of those with a shallow or localised carrier.", "Another form of this crystal is 4 meV per atom lower, so this one may be unstable to a distortion that this supercell can't hold."], "on_the_method": {"known_error": "This sort of defect wasn't checked systematically, but donors' levels deeper than 0.1 eV were 0.4 eV from measured ones on average, and anion vacancies' 0.6 eV; formation energies were 0.5 eV off for Schottky and Frenkel pairs, nearly all in halides, and a like calculation of neutral oxygen vacancies was 0.8 eV off."}}, "run_times": {"this_property": ["Our DFT code, r²SCAN single point (8 atoms, 75 k-points): 6 s on 4 vCPUs (AMD EPYC).", "Our DFT code, HSE06 single point with band energies (8 atoms, 75 k-points, bands at 3 k-points): 46 s on 16 vCPUs (AMD EPYC).", "Our DFT code, r²SCAN single point with band energies (8 atoms, 147 k-points, bands at 4 k-points): 6 s on 4 vCPUs (AMD EPYC).", "Our DFT code, r²SCAN DFPT Γ-point phonons, permittivity and Born charges with their ground state (8 atoms, 5×5×5 k-mesh, further k-points of its own for the field's response): 24 s on 16 vCPUs (AMD EPYC).", "pydefect, finite-size charge corrections, 19 runs: 2 to 3 s each on 4 vCPUs, summing to 39 s.", "Its runs, timed or not, include those on the perfect crystal, and any on an element, but not those behind its hull of competing phases."]}}